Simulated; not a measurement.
{"formula": "C9H8N3O5SV", "space_group": "P2_1/m", "property": "spin–orbit splittings at the band edges", "method": {"name": "r²SCAN with spin–orbit coupling", "program": "dft", "known_error": "In our tests on 11 semiconductors with no atom heavier than tellurium, r²SCAN's split-off energies were typically 5% under the measured ones (in Carrier and Wei, arXiv:cond-mat/0403409), while its gaps are usually too narrow, and its spin splittings have had only one test against measurement (Sakano et al., arXiv:1205.3005)."}, "notes": ["The bands, and so the gap, were made self-consistent with spin–orbit coupling, with no atom moved.", "The crystal has an inversion, which with time reversal keeps every level twofold, so no band's spins are split.", "Coordinates of k are in the reciprocal axes of the conventional cell."], "caution": "The crystal's structure or ground state is in some doubt; see the notes after the results.", "values": {"r²SCAN_gap_without_the_coupling_eV": 0.97, "r²SCAN_gap_with_the_coupling_eV": 0.97, "valence_top_at": "Γ", "conduction_bottom_at": "near k = (0.19, 0, −0.04)", "valence_spin_splitting_meV": 0, "valence_spin_splitting_coefficient_α_eV_Å": 0, "conduction_spin_splitting_meV": 0, "conduction_spin_splitting_coefficient_α_eV_Å": 0}, "structure": {"cell": {"a": 6.76, "b": 6.575, "c": 12.482, "beta": 93.68}, "sites": [["V", "2e", 0.2438, 0.25, 0.2389], ["C", "2e", 0.2833, 0.25, 0.9067], ["C", "2e", 0.3199, 0.25, 0.0175], ["C", "2e", 0.4583, 0.25, 0.4702], ["C", "2e", 0.4459, 0.25, 0.8425], ["C", "2e", 0.5208, 0.25, 0.0619], ["C", "2e", 0.6399, 0.25, 0.5248], ["C", "2e", 0.6525, 0.25, 0.3318], ["C", "2e", 0.6454, 0.25, 0.888], ["C", "2e", 0.6834, 0.25, -0.0036], ["O", "2e", 0.0822, 0.25, 0.6483], ["O", "2e", 0.1807, 0.25, 0.0859], ["O", "2e", 0.4269, 0.25, 0.7367], ["O", "4f", 0.1347, 0.0471, 0.2799], ["N", "2e", 0.466, 0.25, 0.3614], ["N", "2e", 0.528, 0.25, 0.1696], ["N", "2e", 0.6944, 0.25, 0.2271], ["H", "2e", 0.1328, 0.25, 0.8712], ["H", "2e", 0.2816, 0.25, 0.7063], ["H", "2e", 0.3164, 0.25, 0.5058], ["H", "2e", 0.6705, 0.25, 0.6106], ["H", "2e", 0.7626, 0.25, 0.833], ["H", "2e", 0.8332, 0.25, 0.0331], ["H", "4f", 0.0072, 0.1309, 0.6722], ["S", "2e", 0.8264, 0.25, 0.4379]], "relaxed_in": "r²SCAN+rVV10", "starting_structure": "a measured one from the Crystallography Open Database"}, "ground_state": {"method": "r²SCAN+rVV10", "program": "dft", "energy_above_hull_meV_per_atom": 257, "magnetic_order": "none"}, "notes_on_the_results": {"notes": ["Without the coupling, neither edge is a threefold level that lies clear of the other bands, so no split-off energy is given.", "The remaining notes are on the crystal's structure and ground state.", "Its volume ends 6% smaller than in the measured structure from which it began. The calculation leaves out thermal and zero-point expansion.", "In our tests on crystals of molecules, so narrow a gap in r²SCAN+rVV10 was typically 25 to 40% narrower than HSE06's."]}, "run_times": {"this_property": ["r²SCAN single point, 2 runs (54 atoms): 8 s (18 k-points) and 11 s (72 k-points) on 16 vCPUs.", "r²SCAN single point with band energies, 2 runs (54 atoms, 48 k-points): 15 s (bands at 5 k-points) and 26 s (bands at 91 k-points) on 16 vCPUs.", "r²SCAN+SOC single point with band energies (54 atoms, 36 k-points, with a search for the band edges over many further k-points): 37 s on 16 vCPUs (Intel Xeon).", "Together these used 26 vCPU-minutes."]}}